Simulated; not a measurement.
{"series": "the O 1s line of O that is bonded to one H and one Si at an interface, from that of the amorphous SiO₂ there, by the stack", "what_changes": "the stack, and the atom's own place and strain", "about": "These values are gathered from the members' own records, and the series may have further members that aren't given here. A pair of members is compared in the methods that have both. The methods disagree on it if two put it in opposite orders, each by more than any stated margin, and it's otherwise too close to tell if one is within that margin. Signs are counted likewise. A percentage is null where the mean size is within the margin. Agreement between methods doesn't show that they're right.", "quantities": [{"quantity": "its shift, in eV", "methods_and_checks": [{"for": ["O133 in a stack of amorphous SiO₂ on monolayer MoS₂, 1.1 Å into the amorphous SiO₂ from interface 2"], "about": "XPS binding energies by ΔSCF in VASP 6.6.1, with plane waves to 420 eV and PAW potentials, in the screened hybrid HSE06, the meta-GGA r²SCAN and the GGA PBEsol, each self-consistent. A binding energy is the total energy with one core electron taken from one atom, less the ground state's, with the atoms held. The valence electrons relax about the hole. The hole is spherical and has no spin, and the other core electrons are frozen, so there are no multiplets, spin–orbit splittings, satellites or widths. The structures were relaxed beforehand in our DFT code's HSE06 with D3(BJ). The runs have the one k-point (¼, ¼, ¼). The electron leaves the cell, and the hole's periodic images are removed by this study's own solution of Komsa and Pasquarello's model, with the layers' calculated optical permittivities. That leaves a lone hole at its nearest interface, with the thick layer on each side going on for ever, and with any layer of under 8.5 Å between them as it is. No layer has free carriers. That model has 1.6 Å of vacuum on each side of the monolayer, which best fitted the calculated potential about holes in such stacks. Each binding energy is calculated as a difference from the same line in a gas, and put on an absolute scale by the measured O 1s at 539.9 eV in H₂O (as given in Huang, J. Chem. Theory Comput., 20, 7990, 2024). A shift uses no measured value. The valence edge of monolayer MoS₂ is the lone sheet's, at the layer's middle in the clean stack, in each functional's own bands, and a crystal's includes spin–orbit coupling. Its distance from this cell's last filled level is our DFT code's, with r²SCAN's for PBEsol. A measurement from the Fermi level is higher by that level's height over the edge. Against measurements, this study's HSE06 values (r²SCAN's at metals) were off on average by 0.32 eV (28.4%) in 55 shifts of atoms at interfaces or defects (with the right sign in 50 of the 51 of 0.3 eV or more), 0.33 eV (12.1%) in 16 shifts between layers (with the right sign in 16 of the 16 of 0.3 eV or more) and 0.42 eV (42% of a typical shift of 1 eV) in 38 lines counted from another element's or from a metal's Fermi level. Our marks are 25% with nine right signs in ten for each of the first two groups, and 0.5 eV for the third. By those, the first misses. Without GeO₂'s values, whose miss led us to change Ge's PAW file, the first group was 0.29 eV (26.6%) off, and the first misses. 49 more measured values have no calculated one. A measured peak's assignment to a bonding is itself often inferred, and some were measured on another shell, as Ga's and Ge's 3d. Of the shifts in the first two groups, O's 12 were 0.50 eV (32.1%) off. As a test of the frozen core, HSE06's shifts between gas molecules were set against all-electron ΔSCF in PySCF: O 1s was, on average over 15 shifts, 0.02 eV (1%) off. Each value is one atom's, in one small model, and atoms of one bonding differ by a few tenths of an eV in a glass. The core is frozen but for the hole."}, {"for": ["O149 in a stack of SiO₂ on Si(111) (model 2), 0.7 Å into the amorphous SiO₂ from interface 2"], "about": "XPS binding energies by ΔSCF in VASP 6.6.1, with plane waves to 420 eV and PAW potentials, in the screened hybrid HSE06, the meta-GGA r²SCAN and the GGA PBEsol, each self-consistent. A binding energy is the total energy with one core electron taken from one atom, less the ground state's, with the atoms held. The valence electrons relax about the hole. The hole is spherical and has no spin, and the other core electrons are frozen, so there are no multiplets, spin–orbit splittings, satellites or widths. The structures were relaxed beforehand in our DFT code's HSE06. The runs have the one k-point (¼, ¼, ¼). The electron leaves the cell, and the hole's periodic images are removed by this study's own solution of Komsa and Pasquarello's model, with the layers' calculated optical permittivities. That leaves a lone hole at its nearest interface, with the thick layer on each side going on for ever, and with any layer of under 8.5 Å between them as it is. No layer has free carriers. Each binding energy is calculated as a difference from the same line in a gas, and put on an absolute scale by the measured O 1s at 539.9 eV in H₂O (as given in Huang, J. Chem. Theory Comput., 20, 7990, 2024). A shift uses no measured value. The valence edge of Si is its bulk's, at the layer's middle in the clean stack, in each functional's own bands, and a crystal's includes spin–orbit coupling. Its distance from this cell's last filled level is our DFT code's, with r²SCAN's for PBEsol. A measurement from the Fermi level is higher by that level's height over the edge. Against measurements, this study's HSE06 values (r²SCAN's at metals) were off on average by 0.32 eV (28.4%) in 55 shifts of atoms at interfaces or defects (with the right sign in 50 of the 51 of 0.3 eV or more), 0.33 eV (12.1%) in 16 shifts between layers (with the right sign in 16 of the 16 of 0.3 eV or more) and 0.42 eV (42% of a typical shift of 1 eV) in 38 lines counted from another element's or from a metal's Fermi level. Our marks are 25% with nine right signs in ten for each of the first two groups, and 0.5 eV for the third. By those, the first misses. Without GeO₂'s values, whose miss led us to change Ge's PAW file, the first group was 0.29 eV (26.6%) off, and the first misses. 49 more measured values have no calculated one. A measured peak's assignment to a bonding is itself often inferred, and some were measured on another shell, as Ga's and Ge's 3d. Of the shifts in the first two groups, O's 12 were 0.50 eV (32.1%) off. As a test of the frozen core, HSE06's shifts between gas molecules were set against all-electron ΔSCF in PySCF: O 1s was, on average over 15 shifts, 0.02 eV (1%) off. Each value is one atom's, in one small model, and atoms of one bonding differ by a few tenths of an eV in a glass. The core is frozen but for the hole."}], "members": [{"member": "O133 in a stack of amorphous SiO₂ on monolayer MoS₂, 1.1 Å into the amorphous SiO₂ from interface 2", "HSE06": -0.6, "r²SCAN": -0.61, "PBEsol": -0.6}, {"member": "O149 in a stack of SiO₂ on Si(111) (model 2), 0.7 Å into the amorphous SiO₂ from interface 2", "HSE06": -1.06, "r²SCAN": -1.08, "PBEsol": -1.12}], "agreement": {"margin": 0.1, "all methods": {"on_each_member's_sign": {"agree": 2, "disagree": 0}, "on_each_pair's_order": {"agree": 1, "disagree": 0}}, "r²SCAN against HSE06": {"on_each_member's_sign": {"agree": 2, "disagree": 0}, "on_each_pair's_order": {"agree": 1, "disagree": 0}, "mean_difference": -0.015, "mean_absolute_difference_as_percent_of_the_mean_size": 1.8, "mean_absolute_difference_in_changes_between_members_as_percent_of_their_mean_size": 2.2}, "PBEsol against HSE06": {"on_each_member's_sign": {"agree": 2, "disagree": 0}, "on_each_pair's_order": {"agree": 1, "disagree": 0}, "mean_difference": -0.03, "mean_absolute_difference_as_percent_of_the_mean_size": 3.6, "mean_absolute_difference_in_changes_between_members_as_percent_of_their_mean_size": 13.0}}}]}